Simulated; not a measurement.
{"formula": "BaUP2S8", "space_group": "P4_2/mbc", "property": "a calculation that gave no result", "of": {"calculation": "the spins' linear response", "settings": {"transition": "Curie", "functional": "r2SCAN"}}, "method": {"name": "the spins' linear response, for the crystal as relaxed in r²SCAN+rVV10", "program": "dft"}, "notes": ["The remaining notes are on the crystal's structure and ground state.", "A partly filled 5f shell has several states in r²SCAN, and a calculation can end in one that is up to 0.1 eV per atom above the lowest, with another gap and another ranking of the magnetic orders.", "The ground state's moments on uranium are the spins alone, without the orbital moments that spin–orbit coupling brings. The real moments on uranium, and their order, may be quite different, or they may vanish.", "r²SCAN puts the filled 5f levels of uranium too high and the empty ones too low, so the real gap may be much wider than r²SCAN's.", "With spin–orbit coupling a gap in r²SCAN+rVV10 is usually too narrow, so it needn't be nearer the real one than the gap without.", "r²SCAN+rVV10 can choose the wrong magnetic order, or give one to a crystal that really has none."], "caution": "The crystal's structure or ground state is in some doubt; see the notes after the results.", "structure": {"cell": {"a": 11.214, "c": 9.692}, "sites": [["Ba", "4d", 0, 0.5, 0.25], ["U", "4b", 0, 0, 0.25], ["P", "8h", 0.0369, 0.2305, 0], ["S", "8h", 0.1343, 0.0747, 0], ["S", "8h", 0.1395, 0.3764, 0], ["S", "16i", 0.0696, 0.7743, 0.1727]], "relaxed_in": "r²SCAN+rVV10", "starting_structure": "a calculated one from the Materials Project"}, "ground_state": {"method": "r²SCAN+rVV10", "program": "dft", "energy_above_hull_meV_per_atom": 0, "magnetic_order": "ferromagnetic", "kind_of_order_is_decided_in_this_method": false}, "notes_on_the_results": {"notes": ["The calculation in r²SCAN gave no ordering temperature. Its cell's response is too large for what a run is given here, even on a coarser k-mesh, so there are no values.", "The remaining notes are on the crystal's structure and ground state.", "A distortion to a lower symmetry shifts atoms by up to 0.02 Å, which is averaged out in the structure that is given.", "The ground state's band edges weren't searched for again with spin–orbit coupling, so its gap with that may be too wide."]}, "run_times": {"this_calculation": ["r²SCAN single point (96 atoms, 8 k-points, spin-polarised, light settings): 96 s on 16 vCPUs (AMD EPYC).", "r²SCAN single point with exchange couplings, out of memory (96 atoms, 3×3×3 k-mesh, spin-polarised): 14 s on 16 vCPUs (AMD EPYC).", "r²SCAN single point with exchange couplings, out of memory, 2 runs (96 atoms, spin-polarised): 3 s (4 k-points) and 6 s (8 k-points) on 32 vCPUs.", "Together these used 34 vCPU-minutes."]}}